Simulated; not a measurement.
{"formula": "Mg11Ag4Zn9", "space_group": "Cmmm", "property": "orbital make-up of the electronic states", "method": {"name": "r²SCAN, with Löwdin's projections of the states", "program": "our DFT code", "known_error": "In our tests on 61 crystals, our DFT code and VASP agreed within 0.05 eV on a centre and 1 point on a share nine times in ten, but another choice of orbitals often changes a share by 10 to 60% of itself, and typically moves a centre by 0.1 eV, or by 0.3 for an early metal's d and 0.7 for a metal's p."}, "notes": ["Our DFT code projects the states on free atoms' orbitals, made orthogonal by Löwdin's method, and our own script averages over energy, so counts and shares are approximate.", "A shell's centre is the mean energy of the middle 80% of its filled states, over all its element's atoms, and its marks are the means around their 10% and 90% points. Its count includes its share of the bonds, so a formally empty shell has one too.", "In our tests against measurement (in arXiv:1505.05245 and arXiv:2007.11150), r²SCAN put the d states of Zn and Cd 1.6 to 3.2 eV too high.", "Energies are from the Fermi level, and states are counted down to −12 eV, or −17 for Zn 3d. A shell may have gaps between its marks, so its centre is a mean and needn't be a level. Weight in a distant band can pull a mark far out, and the centre too.", "Densities of states are of both spins, and are converged to about 5%, except beside narrow peaks and in dips. Those at the Fermi level are averaged over about 0.1 eV, so beside a steep edge they take in its tail."], "caution": "Some of these results are doubtful; see the notes after them.", "structure": {"cell": {"a": 13.636, "b": 19.249, "c": 3.223}, "sites": [["Mg", "2a", 0, 0, 0], ["Mg", "4g", 0.2283, 0, 0], ["Mg", "4i", 0, 0.1783, 0], ["Mg", "4i", 0, 0.361, 0], ["Mg", "8p", 0.2331, 0.1728, 0], ["Ag", "8q", 0.1531, 0.4162, 0.5], ["Zn", "2c", 0.5, 0, 0.5], ["Zn", "8q", 0.1138, 0.2678, 0.5], ["Zn", "8q", 0.1134, 0.0884, 0.5]], "relaxed_in": "r²SCAN", "starting_structure": "a calculated one from the Alexandria database"}, "values": {"filled_shells": {"Ag 4d": {"electrons_per_atom": 9.9, "centre_eV": -5.54, "lower_mark_eV": -6.2, "upper_mark_eV": -4.8}, "Zn 3d": {"electrons_per_atom": 10.0, "centre_eV": -7.69, "lower_mark_eV": -7.9, "upper_mark_eV": -7.5}}, "states_at_the_fermi_level_per_eV_per_atom": 0.28, "mean_states_per_eV_per_atom_in_ranges_from_the_fermi_level": {"−1.5 to 0 eV": 0.29, "−0.3 to 0 eV": 0.29, "0 to 0.3 eV": 0.29, "0 to 1.5 eV": 0.3}, "shares_at_the_fermi_level_percent": {"Ag 4d": 1, "Zn 3d": 1, "the rest": 98}, "states_at_the_fermi_level_per_eV_per_atom_of_its_element": {"Ag 4d": 0.024, "Zn 3d": 0.004}}, "ground_state": {"method": "r²SCAN", "program": "our DFT code", "energy_above_hull_meV_per_atom": 88, "magnetic_order": "none"}, "notes_on_the_results": {"notes": ["Within 1.5 eV of the Fermi level the density of states, per eV and atom and averaged over about 0.1 eV, is highest (0.35) at the upper end of that range. Within 1.5 eV of the Fermi level it is lowest (0.26) at −0.30 eV.", "The rest of the states lies in shells that aren't named, such as most elements' outer s, or in no orbital, as between the atoms. At the Fermi level it is so large that the named shells are a poor description. Most metals' empty p shells aren't projected on, so their neighbours' counts and shares take in part of that weight."]}, "run_times": {"this_property": ["Our DFT code, r²SCAN single point with density of states (24 atoms, 176 k-points, 720-point k-mesh for the density of states): 2.8 min on 16 vCPUs (Intel Xeon)."]}}